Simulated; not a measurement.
{"formula": "Cr3RhTe8", "space_group": "R-3m", "property": "relaxed structure and formation energy", "method": {"name": "r²SCAN+rVV10", "program": "dft", "known_error": "On layered crystals in our tests, it missed measured formation enthalpies by 0.08 eV per atom and volumes by 1.9% on average. Its competing phases and elements may have used any of our builds. Put on one zero, their energies agreed within 0.13 meV per atom in nine of ten, but about one magnetic run in fifty ended in another state."}, "notes": ["The values with spin–orbit coupling rest on a further run, with no atom moved and the spins started along c. All the others leave it out.", "The hull is built from a list of measured and predicted phases of these elements, in the same method. Most of those were relaxed by a learned potential and then loosely by DFT, which in a few left the potential's cell as it was.", "In our tests the cohesive energies of 22 transition metals missed by 0.4 eV per atom on average, and a compound carries its elements' errors in proportion.", "The states at the Fermi level are averaged over about 0.1 eV.", "A label such as Te1 counts that element's sites, in the structure's order.", "Our list of phases has no other structure of this formula, so none was compared.", "r²SCAN+rVV10 can give a metal moments that are too large, or that the real one lacks, and can choose the wrong order."], "values": {"formation_energy_eV_per_atom": -0.345, "energy_above_hull_meV_per_atom": 67, "cohesive_energy_eV_per_atom": 3.44, "band_gap_eV": 0.0, "states_at_fermi_level_per_eV_per_atom": 0.44, "unenhanced_sommerfeld_coefficient_mJ_per_K2_per_mol_of_atoms": 1.04, "density_g_per_cm3": 6.75, "volume_Å3_per_atom": 26.23, "magnetic_order": "ferromagnetic", "kind_of_order_is_decided_in_this_method": true, "net_moment_μB_per_formula_unit": 7.7, "formation_energy_with_spin_orbit_eV_per_atom": -0.347, "band_gap_with_spin_orbit_eV": 0.0, "states_at_fermi_level_with_spin_orbit_per_eV_per_atom": 0.4, "dimensions_of_bonding": 2, "is_polar": false, "nearest_neighbours_Å": {"Rh–Te": 2.67, "Cr–Te": 2.69}, "neighbours": {"Cr": "6 Te (4 at 2.69 and 2 at 2.70 Å) [CrTe₆ octahedron]", "Rh": "6 Te at 2.67 Å [RhTe₆ octahedron]", "Te1": "3 Cr at 2.70 Å", "Te2": "1 Rh at 2.67 Å and 2 Cr at 2.69 Å"}, "shortest_distances_of_other_pairs_Å": {"Cr–Cr": 3.77, "Cr–Rh": 3.77}, "lowest_mixture_of_other_formulas": [{"formula": "Cr5Te8", "space_group": "C2/m", "share_of_atoms": 0.65, "formation_energy_eV_per_atom": -0.442, "structure_is_from": "the Materials Project"}, {"formula": "Rh3Te8", "space_group": "R-3", "share_of_atoms": 0.306, "formation_energy_eV_per_atom": -0.411, "structure_is_from": "the Materials Project"}, {"formula": "Te", "share_of_atoms": 0.044}], "energy_above_that_mixture_meV_per_atom": 67}, "structure": {"cell": {"a": 7.532, "c": 19.215}, "sites": [["Cr", "9d", 0.5, 0, 0.5], ["Rh", "3b", 0, 0, 0.5], ["Te", "6c", 0, 0, 0.2495], ["Te", "18h", 0.1651, 0.8349, 0.5817]], "relaxed_in": "r²SCAN+rVV10", "before_relaxation": {"source": "a calculated one from the Alexandria database", "space_group": "C2/m", "cell": {"a": 13.052, "b": 7.555, "c": 7.881, "beta": 124.28}, "sites": [["Cr", "2a", 0, 0, 0], ["Cr", "4e", 0.25, 0.25, 0], ["Rh", "2b", 0, 0.5, 0], ["Te", "4i", 0.2503, 0, 0.2448], ["Te", "4i", 0.251, 0, 0.7572], ["Te", "8j", 0.0003, 0.2508, 0.7574]]}}, "notes_on_the_results": {"notes": ["DFT reaches this structure both by itself and after a learned potential has taken the relaxation's first steps. No distortion of lower symmetry was looked for, except any that an order of spins or orbitals brings, so the crystal may be unstable against one.", "The crystal's relaxation began in space group C2/m with 12 atoms in the primitive cell, and ended within 0.03 Å of the higher symmetry of space group R-3m.", "Through its 6 Te, Cr shares edges with 4 Cr and 2 Rh. Through its 6 Te, Rh shares edges with 6 Cr.", "The strongest bonds, judged by their lengths, form layers, and the shortest contact between those is Te–Te at 3.89 Å.", "The formation energy is relative to antiferromagnetic bcc Cr, fcc Rh and trigonal Te."]}, "run_times": {"relaxation_and_ground_state": ["The learned potential PET-OMat, first guess at the structure, which DFT may not use (12 atoms): 11 s on 4 vCPUs (AMD EPYC).", "r²SCAN+rVV10 single point, 2 runs (12 atoms, spin-polarised): 19 s (3×3×3 k-mesh) and 29 s (36 k-points) on 4 vCPUs.", "r²SCAN+rVV10 single point, 13 runs (light settings): from 11 s (12 atoms, 144 k-points, spin-polarised) to 90 s (48 atoms, 50 k-points, spin-polarised) on 16 vCPUs, summing to 7.2 min.", "r²SCAN+rVV10 relaxation, 7 runs (spin-polarised): from 14 s (12 atoms, 5×5×5 k-mesh, 2 steps) to 95 s (24 atoms, 192 k-points, 4 steps) on 16 vCPUs, summing to 5.5 min.", "r²SCAN+rVV10 single point with band energies (12 atoms, 384 k-points, bands at 226 k-points, spin-polarised): 64 s on 16 vCPUs (AMD EPYC).", "r²SCAN+rVV10 single point with density of states (12 atoms, 4×4×4 k-mesh, 8×8×8 k-mesh for the density of states, spin-polarised): 28 s on 16 vCPUs (AMD EPYC).", "r²SCAN+rVV10+SOC single point with density of states (12 atoms, 4×4×4 k-mesh, 8×8×8 k-mesh for the density of states): 1.8 min on 16 vCPUs (AMD EPYC).", "Together these used 4.3 vCPU-hours."]}}